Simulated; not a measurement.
{"property": "core-level binding energies and their shifts (XPS)", "surface": "amorphous SiO₂ with 4.1 Si–CH₃ per nm²", "species": "AlMe2(OiPr) (isopropoxodimethylaluminium), adsorbed whole. Its Al is bonded to 1 O of the surface; its O is bonded to 1 Si of the surface.", "structure_from": "r²SCAN+rVV10 in our DFT code relaxed it, after a search with a learned potential. It's the lowest structure found in which the adsorbate stays whole, and its reactions, which may lead lower, weren't searched for. In that functional it lies at -1.36 eV from the clean slab and the free adsorbate.", "series": ["Core levels after adsorption of compounds of Al on amorphous SiO₂ with 4.1 Si–CH₃ per nm², changing the ligands", "Core levels after adsorption of AlMe2(OiPr) on the metals, nitrides and oxides that meet in selective deposition, changing the surface", "Core levels after adsorption of AlMe2(OiPr) on amorphous SiO₂, changing how the surface is ended"], "slab": "The slab was cut from a glass that the learned potential PET-MAD-S 1.6 quenched from the melt, and that r²SCAN+rVV10 relaxed to zero stress. Its lower part is held, and the cut bonds there are capped with H or OH. That potential chose which silanols to condense, and annealed the top, and r²SCAN+rVV10 then chose among several forms. CH₃ took the place of every silanol's OH, and one Si bears two. Here its cell has 55 O, 29 Si, 37 H, 11 C and Al in all, on 1.45 nm², which makes 0.69 of the added species per nm². This is one patch of 1.5 nm² of one glass, whose sites differ from each other and from other patches'. It has strained small rings, and hollows about 5 Å deep. Its CH₃ are crowded, so taking one off can also release strain.", "definition": "A binding energy is the energy that takes one electron out of that atom's core shell, with the other electrons relaxed and the nuclei held, as in the main line of an X-ray photoelectron spectrum (XPS). It counts from the clean face's vacuum level, with the substrate's own lines held where they are on the clean face, as spectra are aligned in practice. A measured spectrum counts from the sample's Fermi level, and so lies several eV lower, so it's the distances between the lines here, the substrate's included, that compare with one. A shift is this line less the other, so that a positive one is a higher binding energy. Its initial-state part is the change in the depth of the shell's Kohn–Sham level without a hole, and its final-state part is the rest, which is negative where the hole is better screened. Satellites, multiplets and vibrations are left out.", "method": "Plane-wave PAW DFT in VASP 6.6.1, in r²SCAN, HSE06 and PBEsol, all on that one structure, with a cutoff of 450 eV, real-space projectors, Gaussian smearing of 0.05 eV, the Γ point, and the Coulomb kernel cut off across the vacuum. The PAW files are O, Si_GW, H, C and Al_GW. Each energy is the difference of two self-consistent total energies, with and without the hole (ΔSCF). The hole is spherical and has no spin, and the rest of the core is frozen. The runs have no spin. The electron leaves the slab. Our own classical correction turns the thin slab, with a hole in every cell, into a thick solid with one hole. It treats the hole as a charge in a layered dielectric (after Komsa and Pasquarello, Phys. Rev. Lett. 110, 095505, 2013), whose permittivity is the slab's own answer to a field in r²SCAN. With a hole the bands' fillings are held, with few or no empty bands, so VASP's warnings of too few bands and of their order are expected. The energy is minimised until a step gains under 3 meV, or for at most 16 steps (twice, if those still gain over 30), in PBEsol from the ground state's orbitals, and then in each other functional from the last one's. That aims at the state which grows out of the ground state, though where the hole pulls an empty level down, electrons can drift into it. Charges are Bader's, from critic2, and count the hole's own. They're only a rough guide to a shift, since a hole makes its atom's basin swell, and the border between two atoms of one element moves easily. So a species' gain of Bader electrons overstates what the hole draws from the slab, most of all where its atom is bonded to the surface. A bond here is a distance within about 0.4 Å of the sum of two covalent radii.", "scale": "The calculation gives only differences, so each functional is made to match one measured line of each element, which no shift depends on: Al 2p3/2 at 72.7 eV from the Fermi level in aluminium (as given by Preobrajenski et al., 2021), with HSE06 made to match r²SCAN on AlCl3 gas instead; O 1s at 539.9 eV in H2O gas (as given by Ozaki et al., 2016); C 1s at 290.84 eV in CH4 gas (as given by Wang and Chong, 2025); Si 2p3/2 at 107.1 eV in SiH4 gas (our estimate from the 107.3 eV that Ozaki et al., 2016 give for Si 2p, which we take for the doublet's centre). ", "known_errors": "Our lab check was on OH, water and small molecules on oxides, half of them on TiO₂. r²SCAN missed 14 measured shifts between two lines of one element in one sample by 0.30 eV on average, or 11% of their mean size (HSE06 by 0.31 eV and PBEsol by 0.29 eV), and by 1.1 at most, and had the right sign in 14 of the 14 of 0.2 eV or more. It missed 4 distances between lines of unlike elements by 0.34 eV on average, or 0.16% (HSE06 by 0.26 eV and PBEsol by 0.53 eV), and by 0.5 at most. That met our own marks. It had no case like this one, with such a species on this sort of substrate, so these values' errors may be larger. The scale of Al is set in a metallic crystal, and carries over to other materials less well. On such scales r²SCAN's binding energies of gases were off from measurements by -0.1 to +0.1 eV for Sn, -1.2 to -0.3 eV for Ti, -1.1 to -0.3 eV for Cr, +0.3 to +0.4 eV for Fe and +0.2 to +0.9 eV for Co (at most 0.3%), and no other element was tested. A distance between such a line and another element's has that error too, and shifts between like compounds should be surer. On the molecules by which we chose the PAW files, r²SCAN's shifts differed on average from those of all-electron PySCF, whose whole core relaxes, by 0.15 eV for Al (6%; 6 molecules; 0.09 eV in the final-state part alone), 0.03 eV for O (2%; 8 molecules; 0.05 eV in the final-state part alone), 0.05 eV for C (1%; 10 molecules; 0.03 eV in the final-state part alone) and 0.18 eV for Si (7%; 6 molecules; 0.11 eV in the final-state part alone). In tests on a few insulators and semiconductors, a line moved by 0.03 eV on average and 0.16 at most with the holes twice as far apart, at the same coverage (21 holes, in PBEsol); by 0.03 eV on average and 0.10 at most with a thicker slab (9 holes, in PBEsol); by 0.01 eV on average and 0.08 at most with a finer k-mesh (15 holes, in PBEsol); by 0.03 eV on average and 0.13 at most with a cutoff of 600 eV and exact projectors (9 holes, in r²SCAN). Between our thin slabs of one compound, the distance of the substrate's own lines from each other varies by up to about 0.4 eV (0.7 in SrTiO₃). No shift of a surface species from a free molecule was checked against measurements, and such a one also has the error of the face's vacuum level. The lines are for this coverage, and include the field of the species in the other cells. In three PBEsol tests outside metals, a quarter of the coverage moved a line by 0.14 to 0.37 eV, or 14 to 27% of the species' change to the vacuum level. A line also depends on its structure: bonds 0.02 Å shorter moved one molecule's Hf 4f by 0.22 eV.", "substrate": {"about": "Its own lines are of a hole on one atom near the clean slab's middle, which is only 5 Å under its outermost atoms, moved by their initial-state shifts to the mean of that element's atoms there.", "binding_energy_eV": {"Si 2p3/2": {"r²SCAN": 108.09, "HSE06": 108.1, "PBEsol": 107.83}, "O 1s": {"r²SCAN": 537.34, "HSE06": 537.28, "PBEsol": 537.31}}, "standard_deviation_of_those_atoms'_levels_in_r²SCAN_eV": {"Si": 0.22, "O": 0.18}, "electronic_permittivity_in_the_slab's_middle_in_r²SCAN": 2.3, "change_of_the_vacuum_level_from_the_clean_face's_in_r²SCAN_eV": -0.12}, "lines": [{"line": "Al 2p3/2", "atom": "Al1", "which_is": "Al in AlMe2(OiPr), bonded to O and 2 C, and to O of the surface", "atoms_like_it_with_itself": 1, "bond_lengths_ang": {"O": [1.85], "C": [1.92, 1.96], "surface O": [1.85]}, "height_over_the_clean_face's_outermost_heavy_atom_ang": -1.0, "binding_energy_eV": {"r²SCAN": 78.54, "HSE06": 78.48, "PBEsol": 78.38}, "shifts": [{"from": "free AlMe2(OiPr)'s Al bonded to O and 2 C", "eV": {"r²SCAN": -0.9, "HSE06": -0.95, "PBEsol": -0.99}, "initial-state_part_in_r²SCAN_eV": 0.02, "final-state_part_in_r²SCAN_eV": -0.92}], "in_r²SCAN": {"bader_charge_without_and_with_the_hole_e": [2.35, 2.56], "species'_gain_of_bader_electrons_with_the_hole": 0.19, "correction_for_the_hole's_images_already_included_eV": 2.25}}, {"line": "O 1s", "atom": "O2", "which_is": "O in AlMe2(OiPr), bonded to C and Al, and to Si of the surface", "atoms_like_it_with_itself": 1, "bond_lengths_ang": {"C": [1.47], "Al": [1.85], "surface Si": [1.76]}, "height_over_the_clean_face's_outermost_heavy_atom_ang": -2.1, "binding_energy_eV": {"r²SCAN": 537.95, "HSE06": 537.93, "PBEsol": 537.96}, "shifts": [{"from": "the substrate's own line", "eV": {"r²SCAN": 0.62, "HSE06": 0.65, "PBEsol": 0.66}, "initial-state_part_in_r²SCAN_eV": 0.96, "final-state_part_in_r²SCAN_eV": -0.34}, {"from": "free AlMe2(OiPr)'s O bonded to C and Al", "eV": {"r²SCAN": 1.16, "HSE06": 1.18, "PBEsol": 1.04}, "initial-state_part_in_r²SCAN_eV": 2.03, "final-state_part_in_r²SCAN_eV": -0.87}], "in_r²SCAN": {"bader_charge_without_and_with_the_hole_e": [-1.44, -0.84], "species'_gain_of_bader_electrons_with_the_hole": 0.16, "correction_for_the_hole's_images_already_included_eV": 2.16}}, {"line": "C 1s", "atom": "C3", "which_is": "C in AlMe2(OiPr), bonded to H, O and 2 C", "atoms_like_it_with_itself": 1, "bond_lengths_ang": {"H": [1.09], "O": [1.47], "C": [1.5, 1.51]}, "height_over_the_clean_face's_outermost_heavy_atom_ang": -2.0, "binding_energy_eV": {"r²SCAN": 291.73, "HSE06": 291.79, "PBEsol": 291.67}, "shifts": [{"from": "free AlMe2(OiPr)'s C bonded to H, O and 2 C", "eV": {"r²SCAN": -0.16, "HSE06": -0.14, "PBEsol": -0.27}, "initial-state_part_in_r²SCAN_eV": 0.71, "final-state_part_in_r²SCAN_eV": -0.87}], "in_r²SCAN": {"bader_charge_without_and_with_the_hole_e": [0.45, -0.6], "species'_gain_of_bader_electrons_with_the_hole": 0.13, "correction_for_the_hole's_images_already_included_eV": 2.16}}, {"line": "C 1s", "atom": "C4", "which_is": "C in AlMe2(OiPr), bonded to 3 H and Al", "atoms_like_it_with_itself": 2, "bond_lengths_ang": {"H": [1.09, 1.09, 1.09], "Al": [1.92]}, "height_over_the_clean_face's_outermost_heavy_atom_ang": -1.0, "binding_energy_eV": {"r²SCAN": 288.02, "HSE06": 288.04, "PBEsol": 288.06}, "shifts": [{"from": "free AlMe2(OiPr)'s C bonded to 3 H and Al", "eV": {"r²SCAN": -1.56, "HSE06": -1.58, "PBEsol": -1.62}, "initial-state_part_in_r²SCAN_eV": -0.55, "final-state_part_in_r²SCAN_eV": -1.01}], "in_r²SCAN": {"bader_charge_without_and_with_the_hole_e": [-0.77, -1.42], "species'_gain_of_bader_electrons_with_the_hole": 0.12, "range_of_the_like_atoms'_initial-state_shifts_from_this_one_eV": [0.0, 0.25], "correction_for_the_hole's_images_already_included_eV": 2.23}}, {"line": "C 1s", "atom": "C5", "which_is": "C in AlMe2(OiPr), bonded to 3 H and C", "atoms_like_it_with_itself": 1, "bond_lengths_ang": {"H": [1.09, 1.09, 1.09], "C": [1.5]}, "height_over_the_clean_face's_outermost_heavy_atom_ang": -3.1, "binding_energy_eV": {"r²SCAN": 289.44, "HSE06": 289.44, "PBEsol": 289.36}, "shifts": [{"from": "free AlMe2(OiPr)'s C bonded to 3 H and C", "eV": {"r²SCAN": -0.85, "HSE06": -0.86, "PBEsol": -0.97}, "initial-state_part_in_r²SCAN_eV": 0.19, "final-state_part_in_r²SCAN_eV": -1.04}], "in_r²SCAN": {"bader_charge_without_and_with_the_hole_e": [-0.01, -1.15], "species'_gain_of_bader_electrons_with_the_hole": 0.09, "correction_for_the_hole's_images_already_included_eV": 2.12}}, {"line": "C 1s", "atom": "C6", "which_is": "C in AlMe2(OiPr), bonded to 3 H and C", "atoms_like_it_with_itself": 1, "bond_lengths_ang": {"H": [1.09, 1.09, 1.1], "C": [1.51]}, "height_over_the_clean_face's_outermost_heavy_atom_ang": -0.6, "binding_energy_eV": {"r²SCAN": 290.18, "HSE06": 290.19, "PBEsol": 290.11}, "shifts": [{"from": "free AlMe2(OiPr)'s C bonded to 3 H and C", "eV": {"r²SCAN": -0.12, "HSE06": -0.11, "PBEsol": -0.21}, "initial-state_part_in_r²SCAN_eV": 0.77, "final-state_part_in_r²SCAN_eV": -0.89}], "in_r²SCAN": {"bader_charge_without_and_with_the_hole_e": [0.06, -1.13], "species'_gain_of_bader_electrons_with_the_hole": 0.1, "correction_for_the_hole's_images_already_included_eV": 2.25}}, {"line": "Si 2p3/2", "atom": "Si7", "which_is": "surface Si bonded to 4 O, and to O of the species", "atoms_like_it_with_itself": 1, "bond_lengths_ang": {"O": [1.64, 1.66, 1.67, 1.87], "species O": [1.76]}, "height_over_the_clean_face's_outermost_heavy_atom_ang": -3.2, "binding_energy_eV": {"r²SCAN": 108.4, "HSE06": 108.43, "PBEsol": 108.09}, "shifts": [{"from": "the substrate's own line", "eV": {"r²SCAN": 0.31, "HSE06": 0.32, "PBEsol": 0.26}, "initial-state_part_in_r²SCAN_eV": 0.54, "final-state_part_in_r²SCAN_eV": -0.23}], "in_r²SCAN": {"bader_charge_without_and_with_the_hole_e": [3.24, 3.42], "correction_for_the_hole's_images_already_included_eV": 2.12}}, {"line": "O 1s", "atom": "O8", "which_is": "surface O bonded to 2 Si, and to Al of the species", "atoms_like_it_with_itself": 1, "bond_lengths_ang": {"Si": [1.64, 1.87], "species Al": [1.85]}, "height_over_the_clean_face's_outermost_heavy_atom_ang": -2.3, "binding_energy_eV": {"r²SCAN": 537.28, "HSE06": 537.24, "PBEsol": 537.27}, "shifts": [{"from": "the substrate's own line", "eV": {"r²SCAN": -0.06, "HSE06": -0.04, "PBEsol": -0.04}, "initial-state_part_in_r²SCAN_eV": 0.11, "final-state_part_in_r²SCAN_eV": -0.17}], "in_r²SCAN": {"bader_charge_without_and_with_the_hole_e": [-1.65, -0.96], "correction_for_the_hole's_images_already_included_eV": 2.16}}], "agreement_of_the_functionals": {"shifts_whose_sign_they_agree_on": 8, "shifts_whose_sign_they_disagree_on": 0, "other_shifts_within_0.1_eV_of_zero_in_one_or_more": 1, "their_mean_span": "0.08 eV, or 13% of the shifts' mean size"}, "clean_face's_top_atoms'_binding_energies_in_r²SCAN_eV": ["C bonded to 3 H and Si, 0.7 Å deep: 289.31", "Si bonded to 3 O and C, 1.6 Å deep: 107.43", "O bonded to 2 Si, 1.6 Å deep: 537.11", "Si bonded to 2 O and 2 C, 1.8 Å deep: 106.66", "Si bonded to 4 O, 2.1 Å deep: 108.08"], "structure": {"about": "In Å, with z along the outward normal. The atoms with lines are numbered, and the rest of the species and the slab's nearest atoms follow.", "cell_ang": [[12.048, 0.0, 0.0], [-0.184, 12.041, 0.0], [0.0, 0.0, 22.0]], "atoms": ["Al1 0.00 0.00 0.00", "O2 -0.41 -1.40 -1.14", "C3 0.07 -2.79 -1.04", "C4 1.77 0.75 0.02", "C5 1.14 -3.00 -2.08", "C6 0.57 -3.03 0.36", "Si7 -1.65 -0.77 -2.21", "O8 -1.09 0.76 -1.29", "H 1.67 1.84 0.06", "H 2.45 0.52 -0.80", "H 2.24 0.47 0.95", "C -0.71 -0.15 1.82", "H 0.17 -0.24 2.48", "H -1.35 -1.00 2.04", "H -1.24 0.75 2.14", "H 0.97 -4.04 0.43", "H -0.22 -2.91 1.11", "H 1.39 -2.33 0.61", "H -0.79 -3.43 -1.24", "H 0.78 -2.73 -3.08", "H 2.01 -2.39 -1.86", "H 1.44 -4.05 -2.09", "O -3.08 -0.69 -1.40", "Si -2.08 2.02 -0.99", "O -1.78 -2.26 -2.96", "O -1.53 0.11 -3.63", "H 4.28 0.25 0.76", "H -3.29 -1.79 1.36", "O 1.36 4.02 -0.49", "H 3.55 -1.32 0.40", "H -3.51 -0.27 2.22", "H 3.37 -3.43 1.19", "H 3.90 2.35 -0.60", "O 3.27 1.30 -2.93", "O 1.11 -3.02 -5.49", "O 3.98 -3.99 -1.88", "O -1.05 3.20 -0.61", "O -1.35 -4.82 -3.32", "O -3.11 1.51 0.14", "C 4.50 -0.80 0.54", "C -3.90 -0.89 1.41", "O -2.96 2.51 -2.23", "O 0.75 2.56 -2.56", "Si 0.20 3.70 -1.54", "C 4.13 3.38 -0.34", "Si -2.06 -3.48 -3.93"]}, "run_times": ["the ground state of a slab in VASP, in PBEsol and then r²SCAN and then HSE06, with its answer to a field (133 atoms): 948 s on 16 vCPUs (AMD EPYC).", "a core hole of a slab in VASP, in PBEsol and then r²SCAN and then HSE06, 8 runs (133 atoms): 430 to 651 s each on 16 vCPUs (AMD EPYC, Intel Xeon)."]}